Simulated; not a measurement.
{"formula": "CrNbO4", "space_group": "I4_1md", "property": "lattice thermal conductivity", "of": {"temperature_K": 600}, "method": {"name": "the phonons' Boltzmann equation with three-phonon, four-phonon and isotope scattering but none by spins, and wave-like tunnelling between branches, on forces from r²SCAN+U", "program": "The DFT code, phono3py 4.13 and FourPhonon 1.3, with our own scripts for the force constants", "known_error": "In our test of r²SCAN near 300 K on 7 crystals with such strongly damped phonons, it was typically a factor of 1.4 from the measured value, and mostly too low. None of those was a metal or a magnet, or held hydrogen."}, "notes": ["The crystal is taken as perfectly ordered, and any mixing of its elements on one kind of site, as in a solid solution, would usually lower the conductivity, and greatly if their masses differ widely.", "The conductivity is a mean over directions, for the perfect lattice as it is at 0 K, whether or not that survives to this temperature.", "The force constants were fitted to the forces in 58 randomly displaced supercells, with Born charges found by perturbation theory with PBEsol+U, on the crystal as relaxed in that, with a U of 2.8 eV on Cr.", "The strongest bonds set the cubic forces' share, which says little of a loosely held atom.", "The carriers' medians are weighted by the heat that each mode carries, and that of the free path needn't be the product of the other two. These medians follow whichever modes still carry the heat, so more scattering can raise them.", "Branches are counted from the lowest at each wavevector.", "The phonons' mesh has 686 wavevectors, and a listed mode's share of the heat is that of all its equivalent wavevectors together. The modes nearest Γ also stand for the longer waves that the mesh misses, so their shares, and those of the lowest frequencies, depend on the mesh. The four-phonon rates are sampled at random, so the lifetime and share of a mode that is scattered mostly that way can be far off.", "Tunnelling between branches is in the conductivity, and is left out of the shares of the heat and of the medians.", "An element's sites are numbered in the order in which the structure lists them.", "The heat capacity and the diffusivity too are the vibrations' alone.", "Wavevectors q are in the reciprocal axes of the conventional cell.", "The remaining notes are on the crystal's structure and ground state.", "In our tests on oxides, the gap in r²SCAN with a U missed measured ones by 0.5 eV on average, and was about as often too wide as too narrow.", "r²SCAN+U can choose the wrong magnetic order, or give one to a crystal that really has none."], "caution": "Some of these results are doubtful; see the notes after them.", "structure": {"cell": {"a": 6.589, "c": 6.025}, "sites": [["Cr", "4a", 0, 0, 0], ["Nb", "4a", 0, 0, 0.4891], ["O", "8b", 0, 0.1953, 0.753], ["O", "8b", 0, 0.1987, 0.2573]], "relaxed_in": "r²SCAN+U (U = 1 eV on Cr)", "starting_structure": "a calculated one from the Materials Project"}, "values": {"conductivity_W_per_m_K": 4.7, "conductivity_by_axis_W_per_m_K": {"a": 4.4, "b": 4.4, "c": 5.2}, "isotopically_pure_conductivity_W_per_m_K": 4.7, "conductivity_in_100_nm_grains_W_per_m_K": 3.8, "conductivity_by_axis_within_one_100_nm_grain_W_per_m_K": {"a": 3.5, "b": 3.5, "c": 4.4}, "frequency_below_which_heat_is_carried_in_100_nm_grains_cm-1": {"50%": 125, "90%": 316}, "percent_of_heat_by_the_lowest_three_branches_in_100_nm_grains": 53, "lattice_thermal_diffusivity_mm2_per_s": 1.3, "isochoric_heat_capacity_MJ_per_m3_K": 3.49, "heat_carriers": {"median_free_path_nm": 12, "median_speed_km_per_s": 3.9, "median_lifetime_ps": 2.2, "percent_of_heat_capacity_that_carries_half_the_heat": 0.69}, "frequency_below_which_heat_is_carried_cm-1": {"50%": 92, "90%": 282}, "percent_of_heat_by_frequency_cm-1": {"0 to 50": 21, "50 to 100": 34, "100 to 150": 12, "150 to 200": 13, "200 to 250": 8, "250 to 300": 4, "300 to 350": 3, "350 to 400": 2, "over 400": 3}, "percent_of_heat_by_branch": {"1": 25, "2": 20, "3": 18, "4": 5, "5": 7, "6": 5, "7 to 36": 20}, "modes_that_carry_the_most_heat": [{"branch": 1, "at": "q = (1/7, 0, 0)", "equivalent_wavevectors": 4, "frequency_cm-1": 20, "speed_km_per_s": 2.7, "lifetime_ps": 110, "percent_of_heat": 6.9}, {"branch": 2, "at": "q = (1/7, 0, 0)", "equivalent_wavevectors": 4, "frequency_cm-1": 33, "speed_km_per_s": 4.4, "lifetime_ps": 38, "percent_of_heat": 6.3}, {"branch": 3, "at": "q = (1/7, 0, 1/7)", "equivalent_wavevectors": 8, "frequency_cm-1": 93, "speed_km_per_s": 8.2, "lifetime_ps": 5.1, "percent_of_heat": 5.3}, {"branch": 3, "at": "q = (0, 0, 1/7)", "equivalent_wavevectors": 2, "frequency_cm-1": 71, "speed_km_per_s": 8.8, "lifetime_ps": 10, "percent_of_heat": 3.8}, {"branch": 1, "at": "q = (1/7, 1/7, 0)", "equivalent_wavevectors": 4, "frequency_cm-1": 46, "speed_km_per_s": 4.3, "lifetime_ps": 19, "percent_of_heat": 2.5}, {"branch": 2, "at": "q = (1/7, 0, 1/7)", "equivalent_wavevectors": 8, "frequency_cm-1": 55, "speed_km_per_s": 4.7, "lifetime_ps": 7.3, "percent_of_heat": 2.5}, {"branch": 3, "at": "q = (1/7, 1/7, 1/7)", "equivalent_wavevectors": 8, "frequency_cm-1": 104, "speed_km_per_s": 7.8, "lifetime_ps": 2.9, "percent_of_heat": 2.4}, {"branch": 1, "at": "q = (1/7, 1/7, 1/7)", "equivalent_wavevectors": 8, "frequency_cm-1": 54, "speed_km_per_s": 3.9, "lifetime_ps": 9.5, "percent_of_heat": 2.0}], "heat_capacity_weighted_anharmonic_linewidth_percent_of_frequency": 4.9, "cubic_forces_at_classical_thermal_displacements_percent_of_harmonic": 20, "four_phonon_percent_of_heat_carrying_phonons_scattering": 16, "tunnelling_percent_of_conductivity": 18}, "ground_state": {"method": "r²SCAN+U", "program": "dft", "energy_above_hull_meV_per_atom": 8, "magnetic_order": "antiferromagnetic"}, "notes_on_the_results": {"notes": ["The forces are those of the antiferromagnetic state that was calculated, at 0 K. Its spins then have less symmetry than the crystal, so the fit averages the force constants over their domains, and misses the harmonic forces by 1.7%. Heat that the spins carry is left out, and so is their scattering of phonons. That scattering would lower the lattice's part, above all where the spins are disordered. In our test at 300 K, MnF₂, MnO and MnTe, and NiO and Fe₂O₃ with a U, came out at 0.7 to 1.4 times their measured conductivities, but Cr₂O₃ at 3.4 times.", "The conductivity would be 17% higher without four-phonon scattering, and 1% higher in the relaxation-time approximation.", "Our own correction for the longest sound waves, which phono3py's mesh samples poorly, gives 13% of the conductivity.", "The grains' walls are taken to scatter every phonon. The conductivity in grains includes 0.84 W/(m K) of tunnelling, which was calculated again with the walls' scattering added to the modes' widths. The values by axis within one grain include tunnelling.", "Tunnelling isn't calculated again for the mean values without four-phonon scattering and with one isotope of each element, but is held at 0.84 W/(m K).", "By the fitted force constants, the lowest optical mode at Γ is 105 cm⁻¹, moving the atoms mostly perpendicular to c, with 46% of its kinetic energy on Nb, 29% on O (22% on O2) and 25% on Cr; and the lowest mode of the waves that double the cell, at q = (1/2, 0, 1/2), is 64 cm⁻¹, moving the atoms mostly perpendicular to c, with 86% of its kinetic energy on Nb. A mode can be low because its atoms are heavy, so these shares needn't show which atom is held most loosely.", "At 600 K its phonons are strongly damped. Heat then also shifts their frequencies, which is left out, and can change the value by a third or more.", "A separate calculation of its harmonic spectrum, by frozen waves, found no imaginary mode at its own wavevectors.", "The remaining notes are on the crystal's structure and ground state.", "The crystal lies 8 meV per atom above another structure of this formula, one from Alexandria in space group C2/m."]}, "run_times": {"this_property": ["Drawing of randomly displaced supercells: 2 s on 4 vCPUs (AMD EPYC).", "r²SCAN+U single point, 62 runs (spin-polarised): from 12 s (72 atoms, 4 k-points) to 2.0 min (120 atoms, 4 k-points) on 16 vCPUs, summing to 41 min.", "PBEsol+U single point (24 atoms, 32 k-points, spin-polarised): 17 s on 4 vCPUs (AMD EPYC).", "PBEsol+U single point (24 atoms, 192 k-points, spin-polarised): 24 s on 16 vCPUs (AMD EPYC).", "PBEsol+U relaxation (24 atoms, 32 k-points, spin-polarised, 6 steps): 15 s on 16 vCPUs (AMD EPYC).", "PBEsol+U single point with band energies, 3 runs (24 atoms, 192 k-points, spin-polarised): from 22 s (bands at 17 k-points) to 41 s (bands at 89 k-points) on 16 vCPUs, summing to 87 s.", "PBEsol+U DFPT permittivity and Born charges with their ground state (24 atoms, 63 k-points, further k-points of its own for the field's response, spin-polarised): 41 s on 16 vCPUs (AMD EPYC).", "phono3py and FourPhonon, phonon Boltzmann transport with three-phonon scattering and randomly sampled four-phonon processes, after a fit of force constants to given forces (12 atoms, 686 three-phonon q-points): 3.1 min on 16 vCPUs (Intel Xeon).", "Together these used 12 vCPU-hours."]}}